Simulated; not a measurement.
{"formula": "U(PO4)F2", "space_group": "Pmmn", "property": "magnetic ordering temperature, exchange couplings and magnons", "method": {"name": "r²SCAN+rVV10 fit to collinear orders' energies, with a classical Monte Carlo", "program": "The DFT code and UppASD 6.0.2", "known_error": "Our tests had too few crystals with such spins to give its error."}, "notes": ["These values belong to the calculated collinear order, which may well not be the real one, and another order would have others.", "The couplings are from the energies of collinear orders, with the relaxed crystal held. 18 runs were made, in cells of up to 32 atoms. The k-meshes have 16 to 36 points.", "The Curie–Weiss temperature is much rougher than an ordering temperature, and can have the wrong sign where couplings compete.", "With the same couplings, quantum spins S would have mean-field and Curie–Weiss temperatures (S + 1)/S times as large as these classical ones.", "The remaining notes are on the crystal's structure and ground state.", "A partly filled 5f shell has several states in r²SCAN, and a calculation can end in one that is up to 0.1 eV per atom above the lowest, with another gap and another ranking of the magnetic orders.", "The ground state's moments on uranium are the spins alone, without the orbital moments that spin–orbit coupling brings. The real moments on uranium, and their order, may be quite different, or they may vanish.", "r²SCAN puts the filled 5f levels of uranium too high and the empty ones too low, so the real gap may be much wider than r²SCAN's, as it was by 1.5 to 2 eV in our tests of three dioxides.", "With spin–orbit coupling a gap in r²SCAN+rVV10 is usually too narrow, so it needn't be nearer the real one than the gap without.", "r²SCAN+rVV10 can choose the wrong magnetic order, or give one to a crystal that really has none."], "caution": "Some of these results are doubtful; see the notes after them.", "values": {"neel_temperature_K": null}, "structure": {"origin_choice": 2, "cell": {"a": 5.6, "b": 6.859, "c": 7.048}, "sites": [["U", "2a", 0.25, 0.25, 0.2438], ["P", "2b", 0.25, 0.75, 0.0975], ["O", "4e", 0.25, 0.567, 0.2208], ["O", "4f", 0.5255, 0.25, 0.0291], ["F", "4f", -0.0031, 0.25, 0.4473]], "relaxed_in": "r²SCAN+rVV10", "starting_structure": "a calculated one from the Alexandria database"}, "ground_state": {"method": "r²SCAN+rVV10", "program": "dft", "energy_above_hull_meV_per_atom": 0, "magnetic_order": "antiferromagnetic", "kind_of_order_is_decided_in_this_method": false}, "notes_on_the_results": {"notes": ["Because of the f moments of U, none of the figures below is given as a value.", "They are fitted to E = −Σ J e·e over pairs of unit vectors, so a positive J favours parallel spins. There are 7 couplings, out to 9.0 Å, which take in those of longer bonds. Of the couplings, 1 is too small to tell from none, and taken as none. The fit misses the energies by 0.00 meV per spin, where those energies span 0.35 meV per spin. The spins are U 1.0 μB, by the orders' net moments. Spin–orbit coupling is left out, and the functional describes the f moments of U badly, so what follows may be far from the truth.", "The chief couplings in meV, each with the first atom's number of such neighbours and how their spins lie: U–U −0.03 (4 at 5.60 Å, half opposed), −0.02 (2 at 5.60 Å, opposed), 0.00 (4 at 5.71 Å, half opposed), −0.11 (2 at 6.86 Å, opposed), 0.00 (2 at 7.05 Å, parallel), 0.00 (4 at 9.00 Å, opposed).", "All of one atom's couplings add up to: U +0.27 meV. In such a sum each counts as positive where it favours this order. In the model, parallel spins lie 0.33 meV per spin above this order, with the structure held.", "In the model this order is stable against every small turn, so no spiral, canting or other order lies lower.", "In a classical Monte Carlo (UppASD) it orders at 0.44 K, against 1.1 K in mean field. In one direction the order has next to no stiffness, so the Monte Carlo's figure depends much on the shape of the sample that was simulated, and isn't given as a value. The Curie–Weiss temperature is −1.5 K for these classical spins.", "Magnons, by UppASD's linear spin-wave theory without anisotropy: their band is 0.70 meV wide, and the lowest branch's long waves travel at up to 0.44 km/s. Another branch, with little or no gap, reaches 0.56 km/s, by the same theory in our own scripts. The second is taken as the magnons' speed.", "The remaining notes are on the crystal's structure and ground state.", "The magnetic order is undecided, since the lowest states are too close to rank with confidence.", "The gap depends on the order: in r²SCAN+rVV10 and on the same k-points, another state, with a net moment of 1.0 μB per formula unit, has a gap that is 0.10 eV narrower."]}, "run_times": {"this_property": ["r²SCAN+rVV10 single point, 16 runs (32 atoms, spin-polarised): from 11 s to 24 s (both of those: 16 k-points) on 16 vCPUs (Intel Xeon), summing to 4.4 min.", "r²SCAN+rVV10 single point, 2 runs (16 atoms, 36 k-points, spin-polarised): 21 to 24 s each on 4 vCPUs (Intel Xeon).", "UppASD, classical Heisenberg Monte Carlo temperature scan with the model's ground state and spin waves (4 spins and 36 couplings per cell, supercells of some thousands of spins): 22 s on 16 vCPUs (AMD EPYC).", "Together these used 79 vCPU-minutes."]}}